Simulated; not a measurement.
{"formula": "In3(PO4)2", "space_group": "I-43d", "property": "infrared spectrum", "method": {"name": "r²SCAN, from the harmonic vibrations at Γ and the Born charges", "program": "dft", "known_error": "In our tests of r²SCAN on 200 measured infrared and Raman lines of 41 crystals, half of the frequencies were within 1.6% and nine in ten within 7%, soft ones worst, but no intensity was compared with a measurement."}, "notes": ["By symmetry, the optical modes are 6A1 + 12E, seen in Raman spectra alone; 19T2, seen in both Raman and infrared spectra; and 6A2 + 20T1, seen in neither.", "Only a few kinds of bond are examined in naming a mode's motion, so it may also stretch others.", "The lines are at their harmonic, transverse frequencies. Stability away from Γ wasn't calculated. Intensities are areas, averaged over directions and for a mole of the formula as it's written. A relative one has the largest as 100, and is null where symmetry forbids the line. Only the main shares of the kinetic energy are given.", "The remaining notes are on the crystal's structure and ground state.", "The gap in r²SCAN is typically 20 to 30% too narrow, by our tests."], "caution": "Some of these results are doubtful; see the notes after them.", "values": {"infrared_active_lines": 19, "strongest_line_cm-1": 1037, "its_intensity_km_per_mol": 3309, "total_intensity_km_per_mol": 10233, "highest_polar_longitudinal_frequency_cm-1": 1112, "lines": [{"frequency_cm-1": 16, "symmetry": "T1", "relative_intensity": null, "raman_active": false, "kinetic_energy": "In 91%"}, {"frequency_cm-1": 38, "symmetry": "T2", "relative_intensity": 5, "raman_active": true, "kinetic_energy": "In 94%"}, {"frequency_cm-1": 60, "symmetry": "T2", "relative_intensity": 1, "raman_active": true, "kinetic_energy": "In 58%, O 34%"}, {"frequency_cm-1": 72, "symmetry": "T1", "relative_intensity": null, "raman_active": false, "kinetic_energy": "In 88%"}, {"frequency_cm-1": 82, "symmetry": "T2", "relative_intensity": 0, "raman_active": true, "kinetic_energy": "In 80%"}, {"frequency_cm-1": 84, "symmetry": "T1", "relative_intensity": null, "raman_active": false, "kinetic_energy": "In 58%, O 40%"}, {"frequency_cm-1": 97, "symmetry": "A2", "relative_intensity": null, "raman_active": false, "kinetic_energy": "O 50%, In 46%"}, {"frequency_cm-1": 101, "symmetry": "T2", "relative_intensity": 0, "raman_active": true, "kinetic_energy": "O 77%, In 16%", "motion": "turns PO₄ groups"}, {"frequency_cm-1": 104, "symmetry": "E", "relative_intensity": null, "raman_active": true, "kinetic_energy": "In 76%, O 17%"}, {"frequency_cm-1": 110, "symmetry": "T1", "relative_intensity": null, "raman_active": false, "kinetic_energy": "In 84%"}, {"frequency_cm-1": 126, "symmetry": "T2", "relative_intensity": 0, "raman_active": true, "kinetic_energy": "In 64%, O 32%"}, {"frequency_cm-1": 131, "symmetry": "T2", "relative_intensity": 26, "raman_active": true, "kinetic_energy": "O 56%, In 31%"}, {"frequency_cm-1": 131, "symmetry": "E", "relative_intensity": null, "raman_active": true, "kinetic_energy": "O 56%, P 26%, In 18%", "motion": "shifts PO₄ groups"}, {"frequency_cm-1": 132, "symmetry": "A2", "relative_intensity": null, "raman_active": false, "kinetic_energy": "O 58%, In 40%", "motion": "turns PO₄ groups"}, {"frequency_cm-1": 137, "symmetry": "A1", "relative_intensity": null, "raman_active": true, "kinetic_energy": "O 93%", "motion": "turns PO₄ groups"}, {"frequency_cm-1": 137, "symmetry": "T1", "relative_intensity": null, "raman_active": false, "kinetic_energy": "O 65%, In 22%"}, {"frequency_cm-1": 140, "symmetry": "T2", "relative_intensity": 0, "raman_active": true, "kinetic_energy": "In 44%, O 42%"}, {"frequency_cm-1": 142, "symmetry": "T1", "relative_intensity": null, "raman_active": false, "kinetic_energy": "O 62%, In 26%"}, {"frequency_cm-1": 161, "symmetry": "T1", "relative_intensity": null, "raman_active": false, "kinetic_energy": "O 69%, P 24%", "motion": "shifts PO₄ groups"}, {"frequency_cm-1": 172, "symmetry": "E", "relative_intensity": null, "raman_active": true, "kinetic_energy": "O 70%, P 25%", "motion": "shifts PO₄ groups"}, {"frequency_cm-1": 186, "symmetry": "A1", "relative_intensity": null, "raman_active": true, "kinetic_energy": "In 52%, O 36%"}, {"frequency_cm-1": 201, "symmetry": "E", "relative_intensity": null, "raman_active": true, "kinetic_energy": "In 56%, O 41%"}, {"frequency_cm-1": 211, "symmetry": "T1", "relative_intensity": null, "raman_active": false, "kinetic_energy": "In 70%, O 22%"}, {"frequency_cm-1": 284, "symmetry": "T2", "relative_intensity": 8, "raman_active": true, "kinetic_energy": "O 76%", "motion": "stretches In–O"}, {"frequency_cm-1": 291, "symmetry": "T1", "relative_intensity": null, "raman_active": false, "kinetic_energy": "O 82%", "motion": "turns PO₄ groups"}, {"frequency_cm-1": 293, "symmetry": "T2", "relative_intensity": 3, "raman_active": true, "kinetic_energy": "O 73%, In 18%", "motion": "stretches In–O"}, {"frequency_cm-1": 296, "symmetry": "T1", "relative_intensity": null, "raman_active": false, "kinetic_energy": "O 82%", "motion": "turns PO₄ groups"}, {"frequency_cm-1": 300, "symmetry": "T2", "relative_intensity": 26, "raman_active": true, "kinetic_energy": "O 82%", "motion": "turns PO₄ groups"}, {"frequency_cm-1": 308, "symmetry": "E", "relative_intensity": null, "raman_active": true, "kinetic_energy": "O 83%, In 16%", "motion": "turns PO₄ groups"}, {"frequency_cm-1": 316, "symmetry": "E", "relative_intensity": null, "raman_active": true, "kinetic_energy": "O 77%, In 18%", "motion": "stretches In–O"}, {"frequency_cm-1": 319, "symmetry": "A2", "relative_intensity": null, "raman_active": false, "kinetic_energy": "O 53%, P 33%", "motion": "shifts PO₄ groups"}, {"frequency_cm-1": 323, "symmetry": "A1", "relative_intensity": null, "raman_active": true, "kinetic_energy": "In 44%, O 37%, P 20%"}, {"frequency_cm-1": 344, "symmetry": "T1", "relative_intensity": null, "raman_active": false, "kinetic_energy": "O 54%, In 25%, P 21%", "motion": "stretches In–O"}, {"frequency_cm-1": 399, "symmetry": "T2", "relative_intensity": 2, "raman_active": true, "kinetic_energy": "O 97%", "motion": "bends PO₄ groups"}, {"frequency_cm-1": 406, "symmetry": "T1", "relative_intensity": null, "raman_active": false, "kinetic_energy": "O 94%", "motion": "bends PO₄ groups"}, {"frequency_cm-1": 421, "symmetry": "T2", "relative_intensity": 0, "raman_active": true, "kinetic_energy": "O 97%", "motion": "bends PO₄ groups"}, {"frequency_cm-1": 425, "symmetry": "T1", "relative_intensity": null, "raman_active": false, "kinetic_energy": "O 97%", "motion": "bends PO₄ groups"}, {"frequency_cm-1": 428, "symmetry": "E", "relative_intensity": null, "raman_active": true, "kinetic_energy": "O 98%", "motion": "bends PO₄ groups"}, {"frequency_cm-1": 444, "symmetry": "E", "relative_intensity": null, "raman_active": true, "kinetic_energy": "O 95%", "motion": "bends PO₄ groups"}, {"frequency_cm-1": 558, "symmetry": "T2", "relative_intensity": 20, "raman_active": true, "kinetic_energy": "O 76%, P 24%", "motion": "bends PO₄ groups"}, {"frequency_cm-1": 559, "symmetry": "A2", "relative_intensity": null, "raman_active": false, "kinetic_energy": "O 84%, P 15%", "motion": "bends PO₄ groups"}, {"frequency_cm-1": 563, "symmetry": "T1", "relative_intensity": null, "raman_active": false, "kinetic_energy": "O 83%, P 16%", "motion": "bends PO₄ groups"}, {"frequency_cm-1": 563, "symmetry": "A1", "relative_intensity": null, "raman_active": true, "kinetic_energy": "O 78%, P 22%", "motion": "bends PO₄ groups"}, {"frequency_cm-1": 573, "symmetry": "T2", "relative_intensity": 11, "raman_active": true, "kinetic_energy": "O 68%, P 30%", "motion": "bends PO₄ groups"}, {"frequency_cm-1": 574, "symmetry": "T1", "relative_intensity": null, "raman_active": false, "kinetic_energy": "O 69%, P 28%", "motion": "bends PO₄ groups"}, {"frequency_cm-1": 579, "symmetry": "T2", "relative_intensity": 3, "raman_active": true, "kinetic_energy": "O 69%, P 29%", "motion": "bends PO₄ groups"}, {"frequency_cm-1": 584, "symmetry": "E", "relative_intensity": null, "raman_active": true, "kinetic_energy": "O 70%, P 28%", "motion": "bends PO₄ groups"}, {"frequency_cm-1": 592, "symmetry": "T1", "relative_intensity": null, "raman_active": false, "kinetic_energy": "O 75%, P 22%", "motion": "bends PO₄ groups"}, {"frequency_cm-1": 603, "symmetry": "E", "relative_intensity": null, "raman_active": true, "kinetic_energy": "O 73%, P 24%", "motion": "bends PO₄ groups"}, {"frequency_cm-1": 897, "symmetry": "T2", "relative_intensity": 33, "raman_active": true, "kinetic_energy": "O 71%, P 29%", "motion": "stretches P–O"}, {"frequency_cm-1": 899, "symmetry": "A1", "relative_intensity": null, "raman_active": true, "kinetic_energy": "O 67%, P 33%", "motion": "stretches P–O antisymmetrically"}, {"frequency_cm-1": 921, "symmetry": "T1", "relative_intensity": null, "raman_active": false, "kinetic_energy": "O 73%, P 27%", "motion": "stretches P–O"}, {"frequency_cm-1": 928, "symmetry": "A2", "relative_intensity": null, "raman_active": false, "kinetic_energy": "O 80%, P 19%", "motion": "stretches P–O"}, {"frequency_cm-1": 994, "symmetry": "A1", "relative_intensity": null, "raman_active": true, "kinetic_energy": "O 89%", "motion": "stretches P–O"}, {"frequency_cm-1": 998, "symmetry": "T1", "relative_intensity": null, "raman_active": false, "kinetic_energy": "O 80%, P 19%", "motion": "stretches P–O"}, {"frequency_cm-1": 1000, "symmetry": "T2", "relative_intensity": 50, "raman_active": true, "kinetic_energy": "O 85%", "motion": "stretches P–O"}, {"frequency_cm-1": 1021, "symmetry": "A2", "relative_intensity": null, "raman_active": false, "kinetic_energy": "O 74%, P 26%", "motion": "stretches P–O"}, {"frequency_cm-1": 1037, "symmetry": "T2", "relative_intensity": 100, "raman_active": true, "kinetic_energy": "O 61%, P 39%", "motion": "stretches P–O antisymmetrically"}, {"frequency_cm-1": 1047, "symmetry": "T1", "relative_intensity": null, "raman_active": false, "kinetic_energy": "O 59%, P 41%", "motion": "stretches P–O antisymmetrically"}, {"frequency_cm-1": 1055, "symmetry": "T2", "relative_intensity": 20, "raman_active": true, "kinetic_energy": "O 60%, P 40%", "motion": "stretches P–O antisymmetrically"}, {"frequency_cm-1": 1063, "symmetry": "E", "relative_intensity": null, "raman_active": true, "kinetic_energy": "O 60%, P 40%", "motion": "stretches P–O antisymmetrically"}, {"frequency_cm-1": 1089, "symmetry": "E", "relative_intensity": null, "raman_active": true, "kinetic_energy": "O 59%, P 41%", "motion": "stretches P–O antisymmetrically"}, {"frequency_cm-1": 1097, "symmetry": "T1", "relative_intensity": null, "raman_active": false, "kinetic_energy": "O 61%, P 39%", "motion": "stretches P–O antisymmetrically"}]}, "structure": {"cell": {"a": 11.165}, "sites": [["In", "24d", 0.2558, 0, 0.25], ["P", "16c", 0.0452, 0.0452, 0.0452], ["O", "16c", 0.214, 0.214, 0.214], ["O", "48e", 0.0376, 0.3812, 0.1263]], "relaxed_in": "r²SCAN", "starting_structure": "a measured one from the Crystallography Open Database"}, "ground_state": {"method": "r²SCAN", "program": "dft", "energy_above_hull_meV_per_atom": 0, "magnetic_order": "none"}, "notes_on_the_results": {"notes": ["The Born charges, as means over directions and each element's atoms, are 2.94 for In, 3.72 for P and −2.03 for O. A line's dipole needn't follow from the mean Born charges, since their principal values run from −3.10 to −1.01 for O. A flat surface's strongest phonon polariton, at which the permittivity is −1, lies at 1095 cm⁻¹.", "The lowest vibration at Γ, at 16 cm⁻¹, is too near zero to tell whether the crystal would distort."]}, "run_times": {"this_property": ["r²SCAN DFPT Γ-point phonons, permittivity and Born charges with their ground state (52 atoms, 3×3×3 k-mesh, further k-points of its own for the field's response): 2.8 min on 16 vCPUs (AMD EPYC)."]}}